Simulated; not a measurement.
{"formula": "Sr2Mg3Ga2", "space_group": "C2/m", "property": "optical response and colour of a metal", "method": {"name": "r²SCAN", "program": "dft", "known_error": "In our tests on 21 metals, its reflectance near 633 nm missed the measured one by 4 percentage points in the median, but by 19 to 28 in copper, TiN and AuAl₂, and in an earlier test by 38 in VN."}, "notes": ["The spectrum is that of independent particles, without local fields or spin–orbit coupling. The free electrons' damping isn't calculated, but taken as 0.1 eV. The transitions between bands are smeared by 0.1 eV, and their lifetimes, which would smooth peaks and dips, are left out.", "A reflectance is a flat surface's at normal incidence, and the colour is that of its mirror reflection in daylight. They and ε are means over polarisations. The film is free-standing and has that mean ε, and the sunlight is AM1.5G. The sphere is far smaller than the wavelength, and a value for a range is a mean over photon energy.", "The lowest plasmon is taken as the first energy at which ε₁ rises through zero with an ε₂ under 2, or under 5 if that zero is sharp. The strongest peak of energy loss can lie far higher. Over 8 eV ε₁ often grazes zero, so the plasmon can be many eV wide, and another zero could have counted. Its energy hasn't been tested against measurement."], "structure": {"cell": {"a": 11.74, "b": 4.594, "c": 7.797, "beta": 115.43}, "sites": [["Sr", "4i", 0.3589, 0, 0.223], ["Mg", "2a", 0, 0, 0], ["Mg", "4i", 0.1359, 0, 0.4296], ["Ga", "4i", 0.3557, 0, 0.7846]], "relaxed_in": "r²SCAN", "starting_structure": "a calculated one from the Alexandria database"}, "values": {"unscreened_plasma_energy_of_free_electrons_eV": 4.09, "least_unscreened_plasma_energy_over_polarisations_eV": 2.99, "polarisation_of_plasmon_and_onset": "in the direction in which the crystal conducts best", "lowest_plasmon_eV": 10.77, "interband_onset_eV": null, "reflectance_percent": {"450 nm": 57, "550 nm": 60, "633 nm": 65, "650 nm": 66}, "permittivity_at_633_nm": {"ε1": -9.9, "ε2": 13}, "interband_ε2": {"0.5 eV": 62, "0.75 eV": 38, "1 eV": 35, "1.25 eV": 29, "1.5 eV": 22, "2 eV": 12, "3 eV": 7.6, "5 eV": 3.1}, "plasmonic_quality_−ε1/ε2_at_633_nm": 0.75, "colour_CIELAB": {"L*": 82, "a*": 1, "b*": 3, "C*": 3}, "sunlight_absorbed_by_an_opaque_piece_percent": 35, "daylight_through_a_10_nm_film_percent": 33, "width_of_hyperbolic_range_eV": 0.0, "absorption_of_a_small_sphere_in_water_um2_per_um3": {"400 to 700 nm": 22, "700 to 1350 nm": 4.9}, "mean_interband_ε2_from_800_to_2500_nm": 35}, "ground_state": {"method": "r²SCAN", "program": "dft", "energy_above_hull_meV_per_atom": 52, "magnetic_order": "none"}, "notes_on_the_results": {"notes": ["The free electrons' plasma energy is 4.09 eV (4.8 at 57° from a, 4.2 along b and 3.0 at 32° from c). The plasmon is given for light polarised in the direction in which the crystal conducts best. With the transitions between bands, the lowest plasmon lies at 10.77 eV, where that polarisation's ε₁ rises through zero and ε₂, with the free electrons' part, is 0.25.", "For light polarised in the direction in which the crystal conducts best, the ε₂ of the transitions between bands is already over 1 at 0.3 eV, the lowest energy that is looked at, so no onset is given. A clear window, in which it stays under 1 just above the plasmon, is looked for only where the plasmon lies under 5 eV.", "At 633 nm, by axis, ε is −17 + 13i at 48° from c, −11 + 13i along b and −2.1 + 13i at 22° from a. Depending on the polarisation, the reflectance runs from 52 to 74%, a contrast of 22 points.", "The absorption of a small sphere of it in water has no strong, clear peak between 0.5 and 5 eV, but rises to 175 μm² per μm³ by 5 eV. The sphere's plasmon needs ε₁ near −3.5 and a small ε₂.", "From 0.68 eV to 1.17 eV, ε₁ is negative for one polarisation and positive for another, and that is the widest of several such stretches. But to count as hyperbolic it has to be larger in size than ε₂ in both, and no such range is 0.05 eV wide. Within that stretch it comes nearest at 0.92 eV, where ε is −41 + 54i at 49° from a and 14 + 29i at 23° from c."]}, "run_times": {"this_property": ["r²SCAN single point with independent-particle optics (7 atoms, 300 k-points, 102 bands, k·p interpolation between the k-points): 96 s on 4 vCPUs (AMD EPYC)."]}}